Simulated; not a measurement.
{"formula": "V4FeNi15", "space_group": "P4/mmm", "property": "relaxed structure and formation energy", "method": {"name": "r²SCAN", "program": "dft", "known_error": "On magnetic metals in our tests, it missed measured formation enthalpies by 0.08 eV per atom and volumes by 2% on average. Its competing phases and elements may have used any of our builds. Put on one zero, their energies agreed within 0.13 meV per atom in nine of ten, but about one magnetic run in fifty ended in another state."}, "notes": ["A learned potential took the relaxation's first steps, and DFT finished it. No distortion of lower symmetry was looked for, except any that an order of spins or orbitals brings, so the crystal may be unstable against one.", "The hull is built from a list of measured and predicted phases of these elements, in the same method. Most of those were relaxed by a learned potential and then loosely by DFT, which in a few left the potential's cell as it was.", "In our tests the cohesive energies of 22 transition metals missed by 0.4 eV per atom on average, and a compound carries its elements' errors in proportion.", "The states at the Fermi level are averaged over about 0.1 eV.", "A label such as V1 counts that element's sites, in the structure's order.", "The formation energy is relative to bcc V, ferromagnetic bcc Fe and ferromagnetic fcc Ni.", "Our list of phases has no other structure of this formula, so none was compared.", "r²SCAN puts the magnetic metals Cr, Fe and Co too low in energy beside many of their compounds, so one that has been made can seem unstable, most of all where that element is among its competing phases. In our tests, the formation energies of CoSb, Co₂P, Zr₂Co, HfCo₂, FeGe, FeSi and Cr₃Si lay about 0.1 to 0.2 eV per atom above measured ones, but those of Pt's alloys with Cr or Fe (CrPt₃, FePt, FePt₃ and Fe₃Pt) lay about as far below.", "r²SCAN can give a metal moments that are too large, or that the real one lacks, and can choose the wrong order."], "values": {"formation_energy_eV_per_atom": -0.15, "energy_above_hull_meV_per_atom": 55, "cohesive_energy_eV_per_atom": 4.81, "band_gap_eV": 0.0, "states_at_fermi_level_per_eV_per_atom": 0.86, "unenhanced_sommerfeld_coefficient_mJ_per_K2_per_mol_of_atoms": 2.03, "density_g_per_cm3": 8.65, "volume_Å3_per_atom": 10.94, "magnetic_order": "ferromagnetic", "kind_of_order_is_decided_in_this_method": true, "net_moment_μB_per_formula_unit": 8.49, "dimensions_of_bonding": 3, "is_polar": false, "nearest_neighbours_Å": {"V–Ni": 2.46, "Ni–Ni": 2.48, "Fe–Ni": 2.49}, "neighbours": {"V1 and V2": "12 Ni at 2.46 to 2.51 Å [cuboctahedron]", "Fe": "12 Ni at 2.49 Å [cuboctahedron]", "Ni1": "4 Fe at 2.49 Å and 8 Ni at 2.49 Å [cuboctahedron]", "Ni2, Ni3, Ni4 and Ni6": "8 Ni at 2.48 to 2.50 Å and 4 V at 2.49 to 2.51 Å [cuboctahedron]", "Ni5": "2 V at 2.46 Å, 8 Ni at 2.49 Å and 2 Fe at 2.49 Å [cuboctahedron]"}, "shortest_distances_of_other_pairs_Å": {"V–Fe": 3.49, "V–V": 3.52, "Fe–Fe": 3.52}, "lowest_mixture_of_other_formulas": [{"formula": "VNi3", "space_group": "I4/mmm", "share_of_atoms": 0.8, "formation_energy_eV_per_atom": -0.223, "structure_is_from": "the Materials Project"}, {"formula": "FeNi3", "space_group": "Pm-3m", "share_of_atoms": 0.2, "formation_energy_eV_per_atom": -0.13, "structure_is_from": "the Materials Project"}], "energy_above_that_mixture_meV_per_atom": 55}, "structure": {"cell": {"a": 3.519, "c": 17.66}, "sites": [["V", "2g", 0, 0, 0.1978], ["V", "2g", 0, 0, 0.4001], ["Fe", "1a", 0, 0, 0], ["Ni", "1c", 0.5, 0.5, 0], ["Ni", "2e", 0, 0.5, 0.5], ["Ni", "2h", 0.5, 0.5, 0.2001], ["Ni", "2h", 0.5, 0.5, 0.3993], ["Ni", "4i", 0, 0.5, 0.1001], ["Ni", "4i", 0, 0.5, 0.2991]], "relaxed_in": "r²SCAN", "before_relaxation": {"source": "a calculated one from the Alexandria database", "space_group": "P4/mmm", "cell": {"a": 3.555, "c": 17.844}, "sites": [["V", "2g", 0, 0, 0.1974], ["V", "2g", 0, 0, 0.3999], ["Fe", "1a", 0, 0, 0], ["Ni", "1c", 0.5, 0.5, 0], ["Ni", "2e", 0, 0.5, 0.5], ["Ni", "2h", 0.5, 0.5, 0.2005], ["Ni", "2h", 0.5, 0.5, 0.3995], ["Ni", "4i", 0, 0.5, 0.1006], ["Ni", "4i", 0, 0.5, 0.2995]]}}, "run_times": {"relaxation_and_ground_state": ["The learned potential PET-OMat, first guess at the structure, which DFT may not use (20 atoms): 6 s on 4 vCPUs (AMD EPYC).", "r²SCAN single point, 2 runs (20 atoms): 23 s (256 k-points, light settings) and 41 s (50 k-points, spin-polarised) on 4 vCPUs (Intel Xeon).", "r²SCAN single point, 11 runs (spin-polarised): from 15 s (20 atoms, 256 k-points, light settings) to 7.5 min (80 atoms, 64 k-points, light settings) on 16 vCPUs, summing to 22 min.", "r²SCAN relaxation, 3 runs (spin-polarised, 5 steps): from 25 s (20 atoms, 256 k-points) to 3.1 min (80 atoms, 121 k-points) on 16 vCPUs, summing to 4.5 min.", "r²SCAN single point, 2 runs (40 atoms, 128 k-points, spin-polarised, light settings): 86 s to 4.3 min each on 16 vCPUs.", "r²SCAN single point with band energies (20 atoms, 968 k-points, bands at 130 k-points, spin-polarised): 40 s on 16 vCPUs (AMD EPYC).", "Together these used 8.8 vCPU-hours."]}}